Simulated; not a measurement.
{"title": "Cl* → Cl(g), at a surface Si atom at a step's edge on otherwise H-covered 4H-SiC(000-1) with bilayer steps", "sort": "desorption of a radical", "process": "epitaxy on 4H-SiC from the vapour, or its doping, pretreatment or contamination", "equation": "Cl* → Cl(g)", "surface": "H-covered 4H-SiC(000-1) with bilayer steps: the face that ends in C, with a strip of the top bilayer, four zigzag chains wide, that runs along ⟨11-20⟩ and repeats every eight. The slab is two atomic layers thinner between the strips. The site is at the edge that ends in atoms with one dangling bond each. At the other edge, a top atom of Si is bonded to the lower terrace, and one of C bears two H. The terraces are far narrower than an off-axis wafer's, and only one of the polytype's two sorts of bilayer is on top. Each dangling bond bears H, except at the reacting site. The site is two neighbouring atoms of a step's edge (Si and Si), of which the first bears Cl and the second H. The step takes place at the first of those two atoms. In the equation, * marks a group on the surface.", "series": [{"series": "desorption of a radical, as the face changes (reaction: Cl* → Cl(g); crystal: 4H-SiC; cover of the other sites: H; other atom's group: H)", "what_changes": "the face", "here": "(000-1) with bilayer steps, at a surface Si atom at a step's edge"}, {"series": "desorption of a radical, as the reaction changes (crystal: 4H-SiC; face: (000-1) with bilayer steps; cover of the other sites: H; other atom's group: H; at a surface Si atom at a step's edge)", "what_changes": "the reaction", "here": "Cl* → Cl(g)"}], "method": {"slab": "The slab has 6 atomic layers, and was built at the bulk's r²SCAN+rVV10 lattice constants. Its lowest two layers are held, as is the underside's ending of H. The top's reconstruction and cover were chosen, and weren't tested against others. For this record DFT relaxed all but the 96 held atoms of the slab's 232 (Si₈₀C₈₀H₇₁Cl), in a periodic cell of 12.30 by 21.30 Å at 90° (2.62 nm²) that is 20 Å high.", "dft": "Plane-wave PAW DFT in our DFT code, with a cutoff of 510 eV (around which the plane waves fade out), the single k-point (0.25, 0.25), Gaussian smearing of 0.02 eV and a dipole correction. Each gas is one molecule in a box, at the same cutoff. Structures were converged on r²SCAN+rVV10's own forces, to 0.03 eV/Å unless a doubt says otherwise, by our optimiser, in which a learned potential only chooses the next point. Each energy is then a single point with a search for lower electronic states, magnetic ones included. The values in HSE06-D3(BJ), rev-vdW-DF2, RPBE and ωB97M-V are such single points on r²SCAN+rVV10's structures, and not those methods' own minima or saddles. RPBE has no dispersion term, so can put a state that dispersion binds, as it does a large adsorbed molecule, far too high.", "search": "Where a state's sites or forms were searched, that was done with the potential PET-MAD (PET-MAD-S 1.6, learned from r²SCAN without spin), with D3(BJ) added. DFT relaxed the lowest few, and its lowest is given, passing over any that were seen to have split or swapped atoms. A lower form may exist."}, "known_errors": ["Too few measurements were found to check this sort of step. Against the measured barrier to methyl's desorption from GaAs(001), whose face and coverage needn't be ours, r²SCAN+rVV10 was 0.37 eV too low (19% of its size). On the same structures the error was 0.26 eV (13%) in HSE06-D3(BJ), 0.36 eV (18%) in rev-vdW-DF2, 0.74 eV (38%) in RPBE.", "On our structures, mostly of non-metals, VASP's single points repeated 133 of r²SCAN+rVV10's barriers to 0.008 eV on average (1% of their mean size), and 159 reaction energies to 0.012 eV (1%). A finer k-mesh moved such values by under 0.01 eV on average (under 1%), and by 0.17 eV at most.", "Energies are electronic ones, extrapolated to no smearing, with no zero-point, thermal or entropy terms and no spin–orbit coupling. They hold for this slab and coverage, and the slab's size wasn't varied for this case."], "values": [{"quantity": "desorption energy", "definition": "The energy that it takes to break the Si–Cl bond and carry the radical to the gas, with the surface relaxed before and after. No path between the two was calculated.", "eV": {"r²SCAN+rVV10": 4.85, "HSE06-D3(BJ)": 4.95, "rev-vdW-DF2": 4.79, "RPBE": 4.25, "ωB97M-V": 5.1}, "agreement": "The slab's 4 methods with dispersion agree on the sign, and span 0.31 eV, or 6% of r²SCAN+rVV10's value. RPBE, without dispersion, has the same sign as r²SCAN+rVV10."}], "states": {"about": "All of these are r²SCAN+rVV10's, unless a key names another method. An atom's number is its place in the cell, and a bonded neighbour is any atom within about 1.3 times the sum of the covalent radii, which at a saddle can be a mere contact. Atoms' moments are Hirshfeld's. A slab's gap and edges are those of the whole thin slab at its k-points, surface states and underside included, so they aren't the material's own. Those points omit Γ, so they can overstate even the slab's gap, and serve only to compare states. The dipole is the whole cell's, and is positive where its positive end is on top.", "each": [{"state": "the surface before", "formula": "Si₈₀C₈₀H₇₁Cl", "forms_relaxed_by_dft": 2, "bonded_neighbours_Å": {"Si19": "C3 1.85, C2 1.85, C47 1.88, Cl232 2.12", "Cl232": "Si19 2.12"}, "bader_charges_e": {"Si19": 2.91, "Cl232": -0.8}, "gap_eV": {"r²SCAN+rVV10": 3.29, "HSE06-D3(BJ)": 3.89}, "band_edges_from_the_vacuum_eV": {"r²SCAN+rVV10": {"highest_filled": -4.63, "lowest_empty": -1.34}, "HSE06-D3(BJ)": {"highest_filled": -5.03, "lowest_empty": -1.14}}, "dipole_e_Å": 2.36, "positions_Å": "C2 4.60 9.75 13.12; C3 7.69 9.75 13.12; Si19 6.15 8.91 12.54; C47 6.15 8.86 10.66; Cl232 6.15 7.06 13.56"}, {"state": "the surface after", "formula": "Si₈₀C₈₀H₇₁", "forms_relaxed_by_dft": 2, "bonded_neighbours_Å": {"Si19": "C2 1.87, C3 1.87, C47 1.88"}, "bader_charges_e": {"Si19": 2.14}, "moments_muB": {"cell": 1.0, "Si19": 0.58}, "gap_eV": {"r²SCAN+rVV10": 1.86, "HSE06-D3(BJ)": 2.3}, "band_edges_from_the_vacuum_eV": {"r²SCAN+rVV10": {"highest_filled": -3.76, "lowest_empty": -1.9}, "HSE06-D3(BJ)": {"highest_filled": -4.06, "lowest_empty": -1.76}}, "dipole_e_Å": 2.49, "positions_Å": "C2 4.61 9.73 13.13; C3 7.69 9.73 13.13; Si19 6.15 8.87 12.50; C47 6.15 8.88 10.62"}, {"state": "Cl in the gas", "formula": "Cl", "bonded_neighbours_Å": {"Cl1": "none"}, "bader_charges_e": {"Cl1": 0.0}, "moments_muB": {"molecule": 1.0, "Cl1": 1.0}}]}, "run_times": ["relaxations with the learned potential PET-MAD and D3(BJ), 2 runs (231 to 232 atoms): 40 to 47 s each on 8 vCPUs (Intel Xeon).", "r²SCAN+rVV10 relaxation in our DFT code, with the learned potential PET-MAD choosing the steps, 4 runs (231 to 232 atoms): 87 to 324 s each on 16 vCPUs (AMD EPYC).", "r²SCAN+rVV10 single point in our DFT code, with a search for lower electronic states, 4 runs (231 to 232 atoms): 107 to 196 s each on 16 vCPUs (AMD EPYC).", "rev-vdW-DF2 single point in our DFT code, with a search for lower electronic states, 2 runs (231 to 232 atoms): 114 to 140 s each on 16 vCPUs (AMD EPYC).", "RPBE single point in our DFT code, with a search for lower electronic states, 2 runs (231 to 232 atoms): 85 s each on 16 vCPUs (AMD EPYC).", "HSE06-D3(BJ) single point in our DFT code, with a search for lower electronic states, 2 runs (231 to 232 atoms): 22 to 23 s each on one H200.", "ωB97M-V single point in our DFT code, with a search for lower electronic states, 2 runs (231 to 232 atoms): 79 to 80 s each on one H200.", "r²SCAN+rVV10 relaxation of a molecule in our DFT code, with the learned potential PET-MAD choosing the steps (1 atoms): 79 s on 8 vCPUs (AMD EPYC).", "r²SCAN+rVV10 single point of a molecule in our DFT code, with a search for lower electronic states (1 atoms): 112 s on 8 vCPUs (AMD EPYC).", "rev-vdW-DF2 single point of a molecule in our DFT code, with a search for lower electronic states (1 atoms): 89 s on 8 vCPUs (AMD EPYC).", "RPBE single point of a molecule in our DFT code, with a search for lower electronic states (1 atoms): 29 s on 8 vCPUs (AMD EPYC).", "HSE06-D3(BJ) single point of a molecule in our DFT code, with a search for lower electronic states (1 atoms): 28 s on 8 vCPUs (AMD EPYC).", "ωB97M-V single point of a molecule in our DFT code, with a search for lower electronic states (1 atoms): 81 s on 8 vCPUs (AMD EPYC)."]}